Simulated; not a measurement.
{"formula": "CeCrN2H", "space_group": "P4/mmm", "property": "magnetic ground state among collinear orders", "method": {"name": "r²SCAN", "program": "dft", "known_error": "On insulators without a U in our tests, it told rightly whether a magnet has a net moment or is an antiferromagnet in 124 of 135, missed measured ordered moments by 0.4 μB on average, and gave an order to 9 of 22 that really have none. Its competing phases and elements may have used any of our builds. Put on one zero, their energies agreed within 0.13 meV per atom in nine of ten, but about one magnetic run in fifty ended in another state."}, "notes": ["The moments are spins alone, and a site's is that within a sphere whose radius is about 0.4 of its atom's shortest bond."], "caution": "Some of these results are doubtful; see the notes after them.", "values": {"magnetic_order": "antiferromagnetic", "kind_of_order_is_decided_in_this_method": true, "net_moment_μB_per_formula_unit": 0.0, "site_moments_μB": {"Cr": [1.65, -1.65]}, "list_of_orders": [{"order": "the ground state's order (spins opposed in all of the Cr–Cr pairs at 3.43 Å and all at 3.91 Å)", "energy_meV_per_magnetic_atom": -197}, {"order": "spins opposed in none of the Cr–Cr pairs at 3.43 Å and all at 3.91 Å", "energy_meV_per_magnetic_atom": -192}, {"order": "spins opposed in none of the Cr–Cr pairs at 3.43 Å and half at 3.91 Å", "energy_meV_per_magnetic_atom": -78}, {"order": "spins opposed in all of the Cr–Cr pairs at 3.43 Å and half at 3.91 Å", "energy_meV_per_magnetic_atom": -42}, {"order": "parallel spins (0.5 μB on Ce)", "energy_meV_per_magnetic_atom": 0}]}, "structure": {"cell": {"a": 3.901, "c": 3.386}, "sites": [["Ce", "1a", 0, 0, 0], ["Cr", "1d", 0.5, 0.5, 0.5], ["N", "2e", 0, 0.5, 0.5], ["H", "1c", 0.5, 0.5, 0]], "relaxed_in": "r²SCAN", "starting_structure": "a calculated one from the Alexandria database"}, "ground_state": {"method": "r²SCAN", "program": "dft", "energy_above_hull_meV_per_atom": 14}, "notes_on_the_results": {"notes": ["By their coarse meshes of k-points, the list's energies can be several meV off.", "Spins are opposed in all of the Cr–Cr pairs at 3.39 Å and in all at 3.90 Å. The spins form alternating (111) layers, 2.1 Å apart. The pairs that N bridges at over 140° are Cr–N–Cr at 3.90 Å (180°), all opposed.", "This is the lowest state found from 13 collinear starts. The list's distances and energies, per Cr, are from rougher runs with fewer k-points, on the structure relaxed from parallel spins. With the two compared states relaxed and with the full k-points, this state lies 208 meV per Cr below parallel spins. The list leaves out further states, from +139 up.", "Calculated moments can open a gap as narrow as this crystal's in one that is really a metal, as r²SCAN's do in TaSe₂, though a real gap may also be wider."]}}